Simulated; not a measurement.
{"material": "amorphous Mo₅₈Ti₁₆Al₁₄Nb₁₂", "nominal_atomic_percent": {"Al": 14.0, "Mo": 58.0, "Nb": 12.0, "Ti": 16.0}, "how_its_cells_were_made": "The learned potential PET-MAD-S 1.6 cooled 6 melts of about 100 atoms (starting temperature 2400 to 2700 K) at 26 to 86 K/ps, with its pressure corrected to DFT's, to 45% of their starting temperature, and then to 300 K in a few ps. VASP, in r²SCAN at one k-point, without spin, then relaxed each glass's atoms and volume at 0 K. So fast a quench leaves more disorder than a real glass has, and the composition may really crystallise or unmix.", "cell": "Number 5 of 6. One cell's values scatter about the glass's.", "atoms_in_the_cell": {"Al": 14, "Mo": 58, "Nb": 12, "Ti": 16}, "structure": {"method": "A learned potential's quench, relaxed in r²SCAN by VASP.", "cubic_cell_side_angstrom": 11.784, "positions_angstrom": {"Al": [[2.21, 1.87, 6.03], [6.88, 7.92, 10.67], [9.93, 4.81, 1.68], [11.53, 8.75, 11.04], [11.4, 5.94, 6.48], [0.63, 0.02, 2.69], [3.28, 3.44, 1.6], [10.1, 9.81, 9.06], [7.23, 0.51, 8.21], [3.76, 2.16, 11.22], [6.99, 5.31, 5.38], [3.33, 10.05, 9.84], [3.64, 5.46, 8.27], [8.47, 9.09, 5.32]], "Mo": [[2.02, 4.65, 6.06], [4.57, 11.44, 0.13], [11.11, 1.69, 5.1], [5.66, 2.12, 1.74], [7.44, 4.91, 2.49], [0.89, 11.15, 5.56], [10.29, 2.88, 11.37], [5.02, 6.11, 10.4], [10.12, 4.89, 9.01], [2.67, 4.51, 10.72], [10.06, 0.3, 1.14], [0.75, 4.16, 1.29], [1.9, 7.28, 7.27], [7.25, 11.75, 0.87], [9.9, 10.97, 6.77], [8.18, 10.04, 2.71], [2.75, 2.73, 8.42], [10.26, 11.0, 4.25], [7.63, 9.3, 8.15], [7.11, 11.34, 5.46], [3.18, 0.78, 1.92], [4.03, 2.51, 4.04], [2.82, 11.47, 7.46], [8.79, 1.35, 6.02], [6.52, 2.6, 4.31], [7.98, 3.3, 9.58], [1.21, 7.06, 4.59], [2.52, 5.15, 3.5], [7.13, 3.06, 6.93], [5.98, 6.67, 1.13], [3.15, 5.99, 0.9], [4.55, 0.66, 9.22], [9.34, 4.28, 6.66], [1.68, 10.42, 0.23], [10.72, 2.34, 2.44], [5.22, 10.52, 7.24], [8.8, 9.8, 11.49], [1.17, 9.44, 3.62], [8.77, 0.51, 10.46], [9.33, 7.4, 9.97], [5.03, 4.95, 3.15], [8.91, 3.53, 4.13], [0.56, 2.84, 9.94], [10.22, 8.26, 3.44], [1.03, 9.77, 8.4], [2.0, 0.5, 10.14], [10.93, 9.73, 1.67], [1.03, 5.15, 8.7], [0.09, 3.3, 7.07], [11.49, 7.43, 8.73], [4.02, 7.68, 2.93], [8.2, 2.71, 0.94], [6.37, 1.59, 10.83], [6.32, 7.89, 6.5], [6.23, 9.22, 1.43], [3.5, 10.02, 2.4], [0.09, 6.51, 2.3], [5.67, 11.78, 3.02]], "Nb": [[9.89, 1.94, 8.55], [6.88, 5.95, 8.34], [6.2, 10.46, 10.19], [11.36, 8.77, 6.07], [8.96, 7.43, 1.12], [8.22, 5.31, 11.25], [4.97, 1.38, 6.6], [5.58, 4.15, 0.14], [4.6, 3.97, 6.19], [2.22, 7.35, 10.15], [1.48, 2.45, 3.52], [4.61, 8.12, 8.49]], "Ti": [[5.59, 9.53, 4.36], [0.4, 0.69, 7.84], [8.4, 0.96, 3.28], [9.1, 7.17, 7.25], [11.49, 5.84, 11.3], [11.53, 4.46, 4.08], [4.23, 8.53, 0.03], [9.52, 6.2, 4.46], [3.45, 11.61, 4.63], [7.05, 7.38, 3.57], [3.0, 9.05, 5.67], [4.21, 6.56, 5.55], [1.63, 8.12, 1.22], [1.01, 1.71, 0.58], [11.32, 11.71, 10.58], [5.26, 3.38, 9.1]]}}, "density": {"method": "The volume that VASP's r²SCAN gave after the learned potential's quench.", "known_error": "Against 31 measured amorphous metals it was 3% high on average, and its root-mean-square error in a change was 9%.", "g_per_cm3": 7.94}, "resistivity": {"method": "Calculated by the Kubo–Greenwood formula, in r²SCAN without spin, by our plane-wave PAW DFT code, at 500 eV on a shifted 3×3×3 mesh. The formula's delta function is broadened to a half-width of 0.1 eV at 1/e of its height. The conductivity is averaged over the axes. The structure is VASP's relaxed one, with no thermal motion, so the temperature enters only by the Fermi function. Spin–orbit coupling, localisation beyond the cell, and a real sample's impurities, voids and surfaces are left out.", "known_error": "It narrowly missed our bar on 93 measured amorphous metals with under 40% of Mn, Fe and Co. It was about 10% low on average, and the root-mean-square error of the logarithm was 26% (32% among films), against 53% for one constant. By a split made afterwards, the 71 that are based on transition metals give 21% against 28%, with 83% of clearly different pairs in the right order, where our bar is 85%. All ten that measure over 300 µΩ cm came out at 0.4 to 0.7 of that. Only one of the 93 held nitrogen, and none was a boride or phosphide of an early transition metal.", "cautions": ["Some of these results are doubtful; see the notes after them."], "at_300_k_microohm_cm": 130.0, "at_other_broadenings_microohm_cm": {"0.05 eV": 129.0, "0.2 eV": 128.0, "0.4 eV": 123.0}, "notes_on_the_results": {"cautions": ["In this cell, the program found no broadening at which the conductivity is level at 300 K.", "Among the checked alloys that were calculated at 100 to 200 µΩ cm, one constant did as well as this method (22%), so a small difference from another such alloy may not be real."]}}, "density_of_states": {"method": "Our sums over the same levels, in r²SCAN without spin, by our plane-wave PAW DFT code, each broadened by exp(−x²/s²) with s = 0.15 eV, and counting both spins.", "known_error": "It wasn't checked against measurements. A measured Sommerfeld coefficient is larger than the bare one, by the electrons' coupling to vibrations and spins.", "at_the_fermi_level_per_ev_and_atom": 0.79}, "run_times": ["r²SCAN ground state and Kubo–Greenwood sums in our DFT code (100 atoms): 279 s on 16 vCPUs (AMD EPYC)."]}